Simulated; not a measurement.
{"formula": "Sc3NbN4", "space_group": "Cmmm", "property": "band gap", "method": {"name": "HSE06, without phonons or spin–orbit coupling", "program": "dft", "known_error": "In our tests HSE06 closed several narrow gaps, of up to 0.3 eV, and an optical one of 0.75 eV. A zero can also be false where the real crystal has a lower symmetry."}, "notes": ["The calculation keeps the crystal's symmetry, so it could miss a gap that needs orbitals or charges to order, or atoms to pair."], "values": {"band_gap_eV": 0.0}, "structure": {"cell": {"a": 6.331, "b": 8.904, "c": 3.139}, "sites": [["Sc", "2a", 0, 0, 0], ["Sc", "4f", 0.25, 0.25, 0.5], ["Nb", "2b", 0.5, 0, 0], ["N", "4h", 0.2539, 0, 0.5], ["N", "4i", 0, 0.2543, 0]], "relaxed_in": "r²SCAN", "starting_structure": "a calculated one from the Alexandria database"}, "ground_state": {"method": "r²SCAN", "program": "dft", "energy_above_hull_meV_per_atom": 47, "band_gap_eV": 0.0, "magnetic_order": "none"}, "run_times": {"this_property": ["HSE06 single point with band energies (8 atoms, 225 k-points, bands at 7 k-points): 17 s on 16 vCPUs (AMD EPYC).", "HSE06 single point (8 atoms, 225 k-points): 11 s on 16 vCPUs (AMD EPYC).", "Together these used 7.5 vCPU-minutes."]}}